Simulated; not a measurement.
{"formula": "HfTiAsP", "space_group": "P-6m2", "property": "Bader charges", "method": {"name": "r²SCAN, with Bader's analysis of the density", "program": "our DFT code", "known_error": "In our tests on over 100 crystals, our DFT code's and VASP's mean charges of an element differed by 0.01 e in the median, and by about 0.3 e at most, in perchlorates, where our DFT code's match a calculation with all the electrons."}, "notes": ["Sites are numbered by element in the order of the structure's list, and are given only where an element's atoms differ by 0.05 e or more.", "A Bader charge is not an oxidation state: in a salt it's usually smaller, and in an alloy it also counts how the atoms share the space.", "Our own script averages the atoms' charges, and gives any maximum of the density on a bond between two like atoms of a non-metal or metalloid to those atoms.", "Electrons between the atoms, as in an electride, count as an atom's unless the density has a maximum there.", "The values leave out spin–orbit coupling."], "structure": {"cell": {"a": 3.642, "c": 12.187}, "sites": [["Hf", "2g", 0, 0, 0.3565], ["Ti", "2h", "1/3", "2/3", 0.1333], ["As", "1a", 0, 0, 0], ["As", "1d", "1/3", "2/3", 0.5], ["P", "2i", "2/3", "1/3", 0.2374]], "relaxed_in": "r²SCAN", "starting_structure": "a calculated one from the Open Quantum Materials Database"}, "values": {"mean_charges_e": {"Hf": 1.73, "Ti": 1.48, "As": -1.4, "P": -1.81}, "charges_of_unlike_sites_e": {"As1": -1.29, "As2": -1.51}, "mean_basin_volumes_Å3": {"Hf": 13.4, "Ti": 10.1, "As": 24.5, "P": 22.0}}, "ground_state": {"method": "r²SCAN", "program": "our DFT code", "energy_above_hull_meV_per_atom": 6, "magnetic_order": "none"}, "run_times": {"this_property": ["Our DFT code, r²SCAN single point with Bader charges (8 atoms, 784 k-points): 30 s on 4 vCPUs (AMD EPYC)."]}}